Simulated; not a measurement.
{"formula": "Nb4CoSi", "space_group": "P4/mcc", "property": "vacancy", "of": {"defect": "Si vacancy", "charge": 0}, "method": {"name": "r²SCAN supercell, relaxed in a fixed cell", "program": "dft", "known_error": "In 25 pure metals the vacancy's energy was 0.3 eV from the measured one on average and up to 1.1 eV off; no alloy or metallic compound was checked, and of magnetic compounds only two oxides, whose O vacancies were 0.3 and 0.9 eV too high."}, "notes": ["It is in a supercell of 48 atoms that repeats every 10.0 Å.", "In the compound the chemical potential of Si is at most its element's, and wherever it is lower, the vacancy costs less by as much.", "The remaining notes are on the crystal's structure and ground state.", "r²SCAN puts the magnetic metals Cr, Fe and Co too low in energy beside many of their compounds, so one that has been made can seem unstable, most of all where that element is among its competing phases."], "structure": {"cell": {"a": 6.184, "c": 4.999}, "sites": [["Nb", "8m", 0.1519, 0.3324, 0], ["Co", "2a", 0, 0, 0.25], ["Si", "2c", 0.5, 0.5, 0.25]], "relaxed_in": "r²SCAN", "starting_structure": "a calculated one from the Materials Project"}, "values": {"formation_energy_with_its_atom_put_in_its_element_eV": 3.64, "the_same_with_no_atom_moved_eV": 3.71, "element_as": "Si (space group Fd-3m)", "change_of_net_moment_muB": 0.0}, "ground_state": {"method": "r²SCAN", "program": "dft", "energy_above_hull_meV_per_atom": 25, "magnetic_order": "none"}, "notes_on_the_results": {"notes": ["Relaxing moves the nearest atoms: 2 Si by 0.02 Å inwards; 8 Nb by 0.04 Å inwards.", "A learned potential (PET-OMat) gave DFT its first guess, and found no other low minimum by pushing the atoms around this vacancy."]}, "run_times": {"this_property": ["The learned potential PET-OMat, relaxations of a supercell with a vacancy (47 atoms, 1 defect position): 18 s on 16 vCPUs (AMD EPYC).", "r²SCAN relaxation in a fixed cell, 2 runs (3×3×3 k-mesh): 13 s (47 atoms, 4 steps) and 13 s (48 atoms, 3 steps) on 16 vCPUs (AMD EPYC).", "r²SCAN single point, 3 runs (47 atoms): from 31 s (3×3×3 k-mesh, spin-polarised) to 1.7 min (192 k-points) on 16 vCPUs, summing to 2.8 min.", "r²SCAN single point, 3 runs: from 12 s (12 atoms, 108 k-points) to 1.7 min (47 atoms, 3×3×3 k-mesh) on 4 vCPUs (Intel Xeon), summing to 2.5 min.", "Together these used 67 vCPU-minutes.", "Its runs, timed or not, include those on the perfect crystal, but not any shared ones behind its element's energy."]}}